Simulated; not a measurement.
{"formula": "Ba2Cu2S3", "space_group": "C2/m", "property": "band gap under pressure", "method": {"name": "r²SCAN+rVV10, from cells of slightly less and more volume with the shape and atoms relaxed, at 0 K", "program": "dft", "known_error": "In our tests of r²SCAN on nine mostly stiff crystals without moments, the gap's dE/d ln V was on average 1.0 eV from the measured one and its dE/dP 7 meV per GPa, though a soft crystal's error per GPa can be many times that."}, "notes": ["The remaining notes are on the crystal's structure and ground state.", "r²SCAN+rVV10 puts Cu's and Ag's filled d levels too high, so such a compound's gap is typically 0.6 to 1.1 eV too narrow, and can close."], "caution": "Some of these results are doubtful; see the notes after them.", "values": {"gap_slope_with_pressure_meV_per_GPa": -60.9, "gap_slope_with_log_volume_eV": 2.97, "least_direct_gap_slope_with_log_volume_eV": -0.22, "hydrostatic_bulk_modulus_GPa": 48.8}, "structure": {"cell": {"a": 13.72, "b": 4.12, "c": 6.376, "beta": 99.47}, "sites": [["Ba", "4i", 0.3552, 0, 0.7706], ["Cu", "4i", 0.1124, 0, 0.7707], ["S", "2a", 0, 0, 0], ["S", "4i", 0.3255, 0, 0.2758]], "relaxed_in": "r²SCAN+rVV10", "starting_structure": "a calculated one from the Alexandria database"}, "ground_state": {"method": "r²SCAN+rVV10", "program": "dft", "energy_above_hull_meV_per_atom": 83, "band_gap_eV": 0.65, "magnetic_order": "none"}, "notes_on_the_results": {"notes": ["With 2% less and more volume (steps of 0.02 in ln V), and the shape and atoms relaxed, the pressure changes by +1.01 and −0.94 GPa, which is a bulk modulus of 48.8 GPa. Each 1% of volume changes a by 0.45%, b by 0.19% and c by 0.33%, and the angles too.", "The r²SCAN+rVV10 gap changes by −62 meV when squeezed and by +57 meV when stretched, so dE/d ln V is 2.97 eV and dE/dP is −60.9 meV per GPa.", "The least direct gap changes by +3 meV when squeezed and by −6 meV when stretched, so its dE/d ln V is −0.22 eV and its dE/dP is 4.4 meV per GPa. The two sides differ, so that slope is rough.", "A slope of under 1 eV in the volume is within the method's error, so even its sign is unsure."]}, "run_times": {"this_property": ["r²SCAN+rVV10 relaxation in a fixed cell, 9 runs (7 atoms, 225 k-points): from 7 s (1 step) to 15 s (4 steps) on 16 vCPUs (AMD EPYC), summing to 1.7 min.", "r²SCAN+rVV10 single point with band energies, 3 runs (7 atoms, 128 k-points): from 15 s (bands at 66 k-points) to 19 s (bands at 77 k-points) on 4 vCPUs (AMD EPYC), summing to 52 s.", "Together these used 31 vCPU-minutes."]}}